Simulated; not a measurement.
{"formula": "BaSnO3", "space_group": "Pm-3m", "property": "barrier to an ion's migration", "of": {"ion": "Ba", "charge": 2, "mechanism": "interstitial", "path": "the easiest"}, "method": {"name": "r²SCAN in a supercell, on paths from nudged elastic bands in the learned potential PET-MAD", "program": "The DFT code, with UPET 0.3.1 and ASE 3.30 for the paths", "known_error": "For insulators' own interstitials we have compared only four barriers with measurements, and plain r²SCAN was 0.2 to 0.4 eV too low for F in three fluorites, and 0.06 for Ag in AgBr."}, "notes": ["The barrier is the least energy, above the lowest form of one isolated interstitial, at which the hops that were found join into an endless path. The energy to make the interstitial, its binding to other defects, and zero-point motion are left out.", "The supercell has 80 atoms and repeats every 11.7 Å, with the crystal's lattice held. The interstitial is made by adding Ba²⁺, against a uniform background charge, so no polaron goes with it.", "The potential's own figures, the hops' lengths, the neighbours at the saddle and the size corrections come from structures that the learned potential PET-MAD relaxed and DFT didn't. The potential was trained on r²SCAN, and has no notion of charge.", "Each energy has its own size correction, for the strain between the defect and its periodic copies, which the potential finds in a cell of 320 atoms.", "The search follows a limited number of forms and hops, and can miss a lower path.", "Fixed settings of the search for hops, unless a run says otherwise: BFGS relaxes the defect's forms to 0.015 eV/Å or for 150 steps, whichever comes first. Each hop is first relaxed halfway along, in up to 5 of the roomiest ways past the atoms in between. Only hops that may bear on a barrier, and a few more, get a band, by one of those ways. Another way gets one only if its middle lies below that band's top, so a lower way can be missed. A band starts with 5 to 9 images between its ends, and has springs of 1 eV/Å² and the improved tangent. FIRE moves it to 0.3 eV/Å or for 25 steps, and then, with its top image climbing and looser limits for the others, to 0.04 eV/Å or for 80 steps. A band that passes a resting place is split there. A top image that hasn't settled is then moved on its own, by BFGS. A hop is given up if its ends relax to other places, if over 0.12 eV/Å is left on its top image, or if an atom jumps over 2.2 Å between images. In a larger cell BFGS relaxes each form and saddle to 0.01 eV/Å or for 110 steps, with a saddle kept from moving along its unstable mode, or along its band if none is found. It counts as lost there if its fastest atom's distance to one of its 4 nearest neighbours changes by over 0.3 Å. Any band still running 120 minutes into the search is stopped, and so is any relaxation at 180 minutes.", "Fixed settings of the denser bands in PET-MAD: up to 12 hops that still have no saddle, and may decide the easiest path or the barrier that was asked for, get such bands from two starts, and keep the lower. Those have 7 to 35 images between their ends, whatever number the run has set, and springs of 5 eV/Å². FIRE moves them whole for up to 250 steps, and only then do their top images climb, by BFGS. They are given up 220 minutes into the search, and in this potential the search's other two limits on time are 180 minutes longer than usual.", "Fixed settings of DFT's correction of a hop: it takes up to 10 quasi-Newton steps, which start from the potential's force constants and move no atom over 0.2 Å. They end once the next is predicted to change the energy by under 0.02 eV, or 0.06 after the last that is allowed, and that change is added. A saddle whose first forces reach 0.15 eV/Å (rms) is also tested by a step off it, if any step is left.", "The values leave out spin–orbit coupling.", "The remaining notes are on the crystal's structure and ground state.", "The gap of an oxide of Zn, Cd, In or tetravalent Sn in r²SCAN is often half the real one."], "caution": "Some of these results are doubtful; see the notes after them.", "structure": {"cell": {"a": 4.131}, "sites": [["Ba", "1a", 0, 0, 0], ["Sn", "1b", 0.5, 0.5, 0.5], ["O", "3c", 0, 0.5, 0.5]], "relaxed_in": "r²SCAN", "starting_structure": "a calculated one from the Open Quantum Materials Database"}, "values": {"barrier_eV": 0.69, "path_crosses_the_crystal": "along ⟨100⟩, or along a like direction in a separate row", "hops_calculated_in_DFT": [{"between": "two like forms of the interstitial", "atoms_move_by_Å": [1.44, 1.35, 1.34], "saddle_above_the_lowest_form_eV": 0.69}], "neighbours_of_the_ion_that_moves_farthest": {"at_the_limiting_saddle": "4 O at 2.38 Å and 4 Sn at 3.05 Å", "nearest_other_atom_there": "Ba at 2.85 Å", "nearest_O_there_had_they_not_moved": "2.07 Å"}, "size_correction_in_the_barrier_eV": 0.0, "by_the_learned_potential_alone": {"barrier_eV": 0.66, "energies_along_the_limiting_hop_without_size_correction_eV": [0.0, 0.15, 0.51, 0.66, 0.39, 0.08, 0.0], "limiting_hop_bows_by_Å": 0.0}}, "ground_state": {"method": "r²SCAN", "program": "dft", "energy_above_hull_meV_per_atom": 0, "magnetic_order": "none"}, "notes_on_the_results": {"notes": ["As the potential relaxes it, without DFT, the interstitial is a pair of Ba atoms 2.69 Å apart, in place of one on a site of Ba.", "For the interstitial and the saddle, DFT's energy is that of a structure which the potential relaxed and DFT didn't, since DFT's forces on it were already small.", "On the potential's interstitial and saddle, r²SCAN found forces of 0.04 eV/Å (rms), for which the change from relaxing, under 0.02 eV, was only estimated.", "Of 3 candidate hops, the potential has a finished band for 2. The search dropped 1 of the 3 beforehand, for lying over about 5 eV halfway or for sliding to another resting place. With no correction for the cell's size, it has the limiting hop's top at 0.66 eV. The lowest hop that this calculation left to the potential is one in which the interstitial only turns in place, 2 atoms moving by 1.91 and 1.90 Å, with its top at 2.01 eV.", "Joining hops into one network in all three directions takes 1.79 eV, by a calculation that rests partly on structures which only the potential relaxed.", "In the supercell the potential has 0.66 eV for the saddle that limits its own easiest path, and on the same structures, with no atom moved, a second potential, PET-OMat, has 0.69 eV.", "The remaining notes are on the crystal's structure and ground state.", "The crystal's relaxation began in space group I4/mcm with 10 atoms in the primitive cell, and ended within 0.03 Å of the higher symmetry of space group Pm-3m."]}, "run_times": {"this_property": ["The learned potential PET-MAD, relaxations and nudged elastic bands for an interstitial's hops, then single points of the smaller cell in PET-OMat (81 atoms, at least 2 paths, minima and saddles relaxed again with 321 atoms): 5.2 min on 16 vCPUs (AMD EPYC).", "The learned potential PET-MAD, finite-difference Hessian to precondition DFT's steps, 2 runs (81 atoms): 82 to 93 s each on 4 vCPUs (Intel Xeon).", "r²SCAN single point, 2 runs (81 atoms, 1 k-point, charged cell): 20 s each on 4 vCPUs (Intel Xeon).", "Together these used 98 vCPU-minutes."]}}